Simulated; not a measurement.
{"formula": "Sr3Pd4Ga2", "space_group": "C2/m", "property": "electric field gradients and quadrupole couplings", "method": {"name": "r²SCAN", "program": "our DFT code", "known_error": "In our tests on 74 crystals, 83 quadrupole couplings of various elements lay typically 10% from the measured ones, and within 25% four times in five, though small ones can be far off."}, "notes": ["The gradients are for atoms at rest. Vzz is the tensor's principal value of largest size. A coupling is the size of eQVzz/h, for the isotope's tabulated quadrupole moment Q (Stone, IAEA, INDC(NDS)-0833, 2021). A site's number counts its element's sites in the structure's order."], "caution": "Some of these results are doubtful; see the notes after them.", "structure": {"cell": {"a": 11.074, "b": 4.355, "c": 8.84, "beta": 101.11}, "sites": [["Sr", "2a", 0, 0, 0], ["Sr", "4i", 0.3796, 0, 0.6163], ["Pd", "4i", 0.0931, 0, 0.6435], ["Pd", "4i", 0.2689, 0, 0.9132], ["Ga", "4i", 0.3169, 0, 0.2136]], "relaxed_in": "r²SCAN", "starting_structure": "a calculated one from the Alexandria database"}, "values": {"sites": {"Sr1": {"Vzz_1e21_V_per_m2": -8.89, "asymmetry": 0.38, "isotope": "87Sr", "quadrupole_coupling_size_MHz": 65.6, "highest_NQR_line_MHz": 10.8}, "Sr2": {"Vzz_1e21_V_per_m2": -5.61, "asymmetry": 0.55, "isotope": "87Sr", "quadrupole_coupling_size_MHz": 41.3, "highest_NQR_line_MHz": 6.72}, "Pd1": {"Vzz_1e21_V_per_m2": 10.2, "asymmetry": 0.99, "isotope": "105Pd", "quadrupole_coupling_size_MHz": 163, "highest_NQR_line_MHz": 43.2}, "Pd2": {"Vzz_1e21_V_per_m2": 8.12, "asymmetry": 0.19, "isotope": "105Pd", "quadrupole_coupling_size_MHz": 130, "highest_NQR_line_MHz": 38.6}, "Ga": {"Vzz_1e21_V_per_m2": 8.27, "asymmetry": 0.19, "Vzz_axis": "at 82° to its shortest bond (to Pd)", "isotope": "69Ga", "quadrupole_coupling_size_MHz": 34.2, "highest_NQR_line_MHz": 17.2}}}, "ground_state": {"method": "r²SCAN", "program": "our DFT code", "energy_above_hull_meV_per_atom": 11, "magnetic_order": "none"}, "notes_on_the_results": {"notes": ["By Löwdin's projections, Ga's p orbital along the axis of Vzz holds 0.74 electrons, and the two across it 0.79 each on average. These counts move charge from anions to cations, so they compare only between sites with like neighbours, and to about 0.03 electron. In our tests an imbalance of under 0.2 electron followed the gradient poorly.", "The gradient at Pd1 and Pd2 is what is left of large parts that cancel. In our repeats of gradients over 0.3 × 10²¹ V/m² that passed our other checks, our DFT code's and VASP's sizes differed by over a quarter at 3 of 36 sites of Pd and 12 of 55 of Pt.", "At Sr1, Sr2, Pd1 and Pd2, a coarser mesh of k-points may change the gradient by up to a quarter, or by 0.04 × 10²¹ V/m² where it is small.", "Where the asymmetry is near 1, Vzz's sign and axis say little."]}, "run_times": {"this_property": ["Our DFT code, r²SCAN single point with electric field gradients, 2 runs (9 atoms): 17 s (960 k-points) and 39 s (1,920 k-points) on 16 vCPUs (AMD EPYC).", "Our DFT code, r²SCAN single point (9 atoms, 480 k-points): 14 s on 16 vCPUs (AMD EPYC).", "Together these used 19 vCPU-minutes."]}}